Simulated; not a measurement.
{"formula": "(C3H5ON2)(NO3)", "space_group": "Cc", "property": "Bader charges", "method": {"name": "r²SCAN+rVV10, with Bader's analysis of the density", "program": "our DFT code", "known_error": "In our tests on over 100 crystals, our DFT code's and VASP's mean charges of an element differed by 0.01 e in the median, and by about 0.3 e at most, in perchlorates, where our DFT code's match a calculation with all the electrons."}, "notes": ["Sites are numbered by element in the order of the structure's list, and are given only where an element's atoms differ by 0.05 e or more.", "A Bader charge is not an oxidation state: in a salt it's usually smaller, and in an alloy it also counts how the atoms share the space.", "Our own script averages the atoms' charges, and gives any maximum of the density on a bond between two like atoms of a non-metal or metalloid to those atoms.", "The remaining notes are on the crystal's structure and ground state.", "In a crystal of molecules, the gap in r²SCAN+rVV10 was typically 35 to 45% narrower than by G₀W₀ in our tests."], "structure": {"cell": {"a": 3.463, "b": 17.273, "c": 8.976, "beta": 89.92}, "sites": [["C", "4a", 0, 0.0817, 0], ["C", "4a", 0.0193, 0.0949, 0.8505], ["C", "4a", 0.2573, 0.1978, 0.9684], ["H", "4a", 0.1788, 0.1529, 0.1836], ["H", "4a", 0.3676, 0.1629, 0.6374], ["H", "4a", 0.3902, 0.2533, 0.9874], ["H", "4a", 0.389, 0.4675, 0.5597], ["H", "4a", 0.4368, 0.4392, 0.2559], ["O", "4a", 0.0505, 0.4046, 0.0485], ["O", "4a", 0.0816, 0.4437, 0.8192], ["O", "4a", 0.2503, 0.2044, 0.7052], ["O", "4a", 0.271, 0.1618, 0.3735], ["N", "4a", 0.1445, 0.1459, 0.0697], ["N", "4a", 0.1809, 0.1671, 0.8356], ["N", "4a", 0.4683, 0.1037, 0.4114]], "relaxed_in": "r²SCAN+rVV10", "starting_structure": "a measured one from the Crystallography Open Database"}, "values": {"mean_charges_e": {"C": 0.64, "H": 0.36, "O": -0.61, "N": -0.42}, "charges_of_unlike_sites_e": {"C1": 0.46, "C2": 0.38, "C3": 1.07, "H1": 0.56, "H2": 0.65, "H3": 0.23, "H4": 0.17, "H5": 0.18, "O1": -0.61, "O2": -0.52, "O3": -0.73, "O4": -0.59, "N1": -1.35, "N2": -0.79, "N3": 0.89}, "mean_basin_volumes_Å3": {"C": 9.2, "H": 3.6, "O": 15.1, "N": 9.4}}, "ground_state": {"method": "r²SCAN+rVV10", "program": "our DFT code", "energy_above_hull_meV_per_atom": 532, "magnetic_order": "none"}, "notes_on_the_results": {"notes": ["The remaining notes are on the crystal's structure and ground state.", "Its volume ends 6% smaller than in the measured structure from which it began. The calculation leaves out thermal and zero-point expansion."]}, "run_times": {"this_property": ["Our DFT code, r²SCAN+rVV10 single point with Bader charges (30 atoms, 180 k-points): 28 s on 16 vCPUs (Intel Xeon)."]}}